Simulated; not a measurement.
{"material": "amorphous SiO₂/largely crystalline HfO₂ with an oxide layer of Li, at 3.6×10¹⁴ cations/cm²", "family": "thinner and thicker dipole layers between amorphous silica and largely crystalline hafnia", "design": {"dopant": "Li", "codopant": null, "share": 50, "cations": 4}, "added_cations_1e14_per_cm2": {"Li": 3.63}, "method": "Learned potentials made this structure. NEP89 quenched the two films, and PET-MAD relaxed them, and then, with every mass set to 25 u, melted the middle of the stack at 5000 K, held it at 3200 K for 4.5 ps, cooled it to 1400 K in 9 ps and then to 100 K, and relaxed it. r²SCAN at 500 eV (PAW, Γ point, dipole correction) then relaxed it for up to 12 steps, towards 0.12 eV/Å. Atoms tagged 0 stayed where the potentials put them, and those tagged 2 moved as one body. The undoped stacks' and crystalline oxides' values were calculated beforehand in the DFT code, with the same PAW files. A threshold shift is the vacuum step of a blank, which is the same stack with a layer of HfO₂, less this stack's. The blank's layer has as many cations as this one. What HSE06 adds to the blank is taken from a blank with eight. No cell was tested for whether bonds still join the silica to the hafnia.", "check_against_measurements": "At this dose the method failed its check. With La, Al and Y, mean shifts from the blank were 0.165 V off, where predicting no shift gives 0.166, though the three came out in the measured order. From the stack with no layer, which wasn't the check's zero, they were 0.05 V off. The measured values were interpolated or scaled from other doses, and the other elements and quantities are unchecked at this one. No measured shift was compared for Li.", "limits": "There is no silicon channel, gate metal or fixed charge, and the layer was put at the interface by hand. The potentials have no explicit long-range electrostatics. PET-MAD's energies favour large dipoles more than r²SCAN's do, so it probably exaggerates differences between layers. The slab's free faces can set its gap. The melt's height is fixed by an assumed volume for each oxide, which the added thickness mostly repeats.", "note": "This is one small glass. Its step scatters from glass to glass by 0.6 to 1.2 V, depending on the layer, so only the mean of many is a prediction. A state's shares are as the DFT code divides it among the atoms, and another division would give other shares.", "zero_of_the_shifts": "The blank only adds HfO₂ to HfO₂, which should shift nothing, yet its vacuum step lies 0.21 ± 0.05 V from that of the stack with no layer, for an unknown cause. So the zero of these shifts is unsure by about that much, and those from the blank were mostly more negative than the measured ones.", "threshold_shift_of_all_cells_V": {"mean": -0.721, "standard_error": 0.085, "cells": 127, "mean_from_the_stack_with_no_layer": -0.509}, "r2SCAN": {"vacuum_step_hafnia_less_silica_eV": -1.552, "slab_gap_eV": 4.502, "highest_filled_state_shares": {"O": 0.95, "Si": 0.0, "Hf": 0.04, "Li": 0.01}, "lowest_empty_state_shares": {"O": 0.39, "Si": 0.0, "Hf": 0.61, "Li": 0.0}, "threshold_shift_V": -0.528, "largest_force_left_eV_per_angstrom": 0.114, "dopants": {"Li": {"effective_coordination_number": 3.09, "oxygen_bond_angstrom": 1.985, "share_of_its_oxygens_on_Si": 0.64, "share_of_its_oxygens_on_Hf": 0.82}}, "Si_O_Si_bridges": 41, "oxygens_on_one_Si": 14, "O_O_bonds": 0}, "structure_from_the_learned_potentials": {"cell_angstrom": [10.5, 10.5, 27.0], "elements": "O O O O O Si O Si O O O O Si O Si O Si O Si O O O O Si O Si Si Si O Si O O O Si O Si Si O Si Si O O Si O O Si O Si O O O O O O O Si Si O O O O Si O O O O O O Si O O Si O Hf O O O O Hf Hf O O Hf O O Hf O O Hf O Hf O O O O O Hf O Hf O O O O O O O Hf O O O Hf Hf Hf O O Hf O Hf Hf O O O Hf Hf Hf O O O O O O Hf Hf Hf O O Hf O O O O O O Hf O Li O Li Li Li", "tags": "000101110101011001100000000101101110000000101101110011000101111110111101122221211211221121212222121122221221211221121212221111222112111211111212111111", "positions_angstrom": [[1.98, 3.914, 8.034], [7.871, 2.614, 8.152], [5.545, 5.747, 6.656], [5.083, 7.799, 10.519], [4.013, 0.08, 6.076], [2.065, 10.096, 12.552], [7.107, 3.475, 12.242], [2.218, 5.052, 11.295], [9.98, 6.447, 5.275], [9.515, 0.435, 14.296], [4.756, 4.007, 8.424], [9.129, 8.228, 14.125], [0.583, 4.335, 8.764], [6.876, 9.519, 10.235], [3.56, 7.984, 11.045], [0.914, 9.46, 9.014], [7.845, 2.907, 6.537], [1.752, 4.723, 12.786], [2.224, 10.221, 9.563], [8.814, 4.104, 6.016], [8.344, 1.584, 5.702], [6.611, 7.559, 8.334], [1.002, 4.284, 5.621], [5.262, 9.753, 6.692], [1.362, 9.98, 6.5], [8.335, 0.04, 6.224], [10.143, 5.045, 6.115], [9.659, 9.591, 13.38], [5.351, 8.254, 6.069], [8.721, 4.523, 15.549], [8.743, 9.759, 12.049], [2.798, 0.661, 8.328], [5.502, 6.748, 14.365], [7.147, 9.798, 11.821], [5.526, 2.445, 10.43], [9.176, 7.733, 5.913], [5.084, 4.227, 6.854], [10.095, 8.07, 7.21], [2.203, 3.553, 6.446], [0.196, 9.522, 7.565], [6.27, 3.27, 6.286], [4.989, 9.603, 8.279], [6.815, 2.116, 11.377], [9.394, 0.018, 7.479], [8.21, 1.851, 10.544], [4.833, 3.881, 10.023], [2.123, 1.965, 6.141], [2.044, 6.385, 16.84], [6.477, 8.776, 12.886], [5.841, 5.035, 10.558], [6.756, 10.362, 6.564], [8.835, 9.25, 5.295], [3.29, 8.932, 12.417], [6.548, 0.774, 12.22], [10.26, 2.956, 8.937], [2.582, 0.539, 6.729], [6.294, 7.138, 6.786], [3.06, 8.886, 9.831], [7.734, 7.048, 6.105], [1.01, 6.433, 15.606], [8.376, 4.404, 10.133], [7.275, 4.825, 11.284], [9.018, 5.698, 14.475], [2.818, 6.591, 11.251], [2.04, 0.361, 11.072], [10.331, 5.324, 7.717], [3.401, 4.054, 10.741], [0.988, 4.993, 10.191], [8.718, 2.947, 9.462], [7.152, 4.659, 16.0], [3.7, 4.014, 6.038], [5.858, 8.629, 9.327], [0.661, 9.316, 12.81], [1.908, 7.298, 20.198], [5.406, 0.615, 21.725], [0.158, 0.929, 19.899], [5.405, 3.422, 21.663], [1.976, 4.89, 17.51], [8.909, 2.048, 20.193], [5.407, 0.706, 16.46], [3.983, 9.853, 15.769], [1.906, 0.616, 21.72], [3.658, 3.56, 17.468], [7.054, 10.058, 15.895], [5.41, 8.676, 21.672], [5.409, 7.3, 20.202], [0.163, 1.058, 16.765], [8.68, 10.296, 17.803], [3.659, 9.964, 21.297], [7.465, 7.35, 15.995], [0.16, 9.966, 21.295], [9.255, 3.018, 15.307], [3.658, 0.93, 19.905], [8.908, 5.863, 21.723], [5.403, 5.862, 21.725], [7.162, 8.708, 19.72], [2.149, 0.935, 15.859], [0.158, 6.182, 19.903], [8.641, 0.984, 16.091], [5.5, 7.464, 17.897], [1.906, 5.862, 21.718], [3.658, 6.183, 19.903], [1.904, 3.423, 21.658], [7.157, 6.183, 19.91], [3.492, 7.052, 16.38], [3.651, 3.452, 19.708], [0.155, 4.712, 21.288], [5.41, 9.956, 17.974], [0.158, 8.703, 19.717], [9.613, 5.019, 16.857], [0.317, 3.226, 17.268], [3.654, 4.712, 21.289], [5.407, 2.048, 20.196], [8.857, 2.526, 17.937], [3.826, 1.968, 16.097], [7.159, 9.966, 21.301], [5.357, 2.167, 18.078], [1.907, 2.047, 20.189], [7.195, 8.763, 17.54], [1.911, 8.674, 21.667], [8.906, 3.424, 21.662], [0.153, 3.454, 19.704], [9.601, 7.176, 16.054], [5.363, 6.026, 16.24], [0.135, 9.673, 17.863], [6.915, 2.056, 16.109], [7.156, 3.457, 19.71], [7.158, 0.933, 19.912], [8.91, 8.675, 21.675], [2.214, 0.565, 13.84], [4.026, 4.604, 15.762], [7.156, 4.713, 21.294], [6.934, 3.406, 17.649], [3.695, 8.794, 17.55], [9.028, 7.71, 18.0], [8.913, 0.616, 21.722], [7.328, 7.163, 13.764], [1.99, 2.358, 18.072], [5.38, 4.709, 17.896], [2.143, 10.149, 17.578], [1.404, 2.862, 15.524], [3.666, 8.706, 19.715], [0.076, 8.894, 16.124], [8.909, 7.302, 20.203], [1.812, 7.521, 18.039], [4.666, 8.606, 13.94], [7.661, 6.107, 12.128], [2.663, 4.07, 14.424], [0.082, 2.292, 14.119], [0.602, 5.794, 13.778]]}, "structure_after_r2SCAN": {"cell_angstrom": [10.5, 10.5, 27.0], "elements": "O O O O O Si O Si O O O O Si O Si O Si O Si O O O O Si O Si Si Si O Si O O O Si O Si Si O Si Si O O Si O O Si O Si O O O O O O O Si Si O O O O Si O O O O O O Si O O Si O Hf O O O O Hf Hf O O Hf O O Hf O O Hf O Hf O O O O O Hf O Hf O O O O O O O Hf O O O Hf Hf Hf O O Hf O Hf Hf O O O Hf Hf Hf O O O O O O Hf Hf Hf O O Hf O O O O O O Hf O Li O Li Li Li", "tags": "000101110101011001100000000101101110000000101101110011000101111110111101122221211211221121212222121122221221211221121212221111222112111211111212111111", "positions_angstrom": [[1.98, 3.914, 8.034], [7.871, 2.614, 8.152], [5.545, 5.747, 6.656], [5.165, 7.802, 10.478], [4.013, 0.08, 6.076], [2.277, 10.044, 12.391], [7.194, 3.561, 12.201], [2.291, 4.963, 11.223], [9.98, 6.447, 5.275], [9.86, 0.451, 13.96], [4.756, 4.007, 8.424], [9.397, 8.25, 13.86], [0.583, 4.335, 8.764], [6.9, 9.618, 10.15], [3.633, 7.892, 10.959], [0.914, 9.46, 9.014], [7.845, 2.907, 6.537], [1.842, 4.554, 12.692], [2.292, 10.134, 9.499], [8.814, 4.104, 6.016], [8.344, 1.584, 5.702], [6.611, 7.559, 8.334], [1.002, 4.284, 5.621], [5.262, 9.753, 6.692], [1.362, 9.98, 6.5], [8.335, 0.04, 6.224], [10.143, 5.045, 6.115], [9.897, 9.594, 13.079], [5.351, 8.254, 6.069], [9.102, 4.499, 15.182], [8.9, 9.784, 11.809], [2.798, 0.661, 8.328], [5.79, 6.709, 14.088], [7.291, 9.872, 11.709], [5.628, 2.449, 10.429], [9.176, 7.733, 5.913], [5.084, 4.227, 6.854], [10.095, 8.07, 7.21], [2.203, 3.553, 6.446], [0.196, 9.522, 7.565], [6.27, 3.27, 6.286], [4.989, 9.603, 8.279], [6.916, 2.169, 11.389], [9.394, 0.018, 7.479], [8.299, 1.878, 10.558], [4.888, 3.851, 10.008], [2.123, 1.965, 6.141], [2.421, 6.332, 16.503], [6.672, 8.82, 12.76], [5.842, 5.05, 10.544], [6.756, 10.362, 6.564], [8.835, 9.25, 5.295], [3.46, 8.868, 12.306], [6.697, 0.818, 12.231], [10.26, 2.956, 8.937], [2.582, 0.539, 6.729], [6.294, 7.138, 6.786], [3.025, 8.716, 9.731], [7.734, 7.048, 6.105], [1.376, 6.395, 15.281], [8.372, 4.424, 10.014], [7.32, 4.872, 11.18], [9.388, 5.693, 14.129], [2.937, 6.483, 11.227], [2.285, 0.354, 10.96], [10.331, 5.324, 7.717], [3.438, 3.942, 10.686], [1.02, 4.989, 10.177], [8.733, 2.95, 9.436], [7.533, 4.613, 15.629], [3.7, 4.014, 6.038], [5.901, 8.661, 9.302], [0.871, 9.255, 12.502], [2.32, 7.233, 19.821], [5.818, 0.55, 21.349], [0.57, 0.864, 19.523], [5.816, 3.357, 21.287], [2.367, 4.846, 17.184], [9.321, 1.983, 19.816], [5.805, 0.651, 16.072], [4.377, 9.769, 15.415], [2.318, 0.55, 21.344], [4.058, 3.492, 17.108], [7.467, 10.008, 15.539], [5.821, 8.61, 21.295], [5.821, 7.234, 19.826], [0.539, 1.023, 16.446], [9.065, 10.254, 17.456], [4.071, 9.899, 20.921], [7.806, 7.285, 15.701], [0.571, 9.901, 20.919], [9.653, 3.002, 14.946], [4.069, 0.865, 19.529], [9.32, 5.798, 21.346], [5.815, 5.797, 21.349], [7.574, 8.642, 19.344], [2.508, 0.924, 15.621], [0.569, 6.117, 19.527], [9.034, 0.967, 15.745], [5.879, 7.421, 17.562], [2.318, 5.797, 21.342], [4.069, 6.117, 19.526], [2.316, 3.358, 21.282], [7.569, 6.118, 19.534], [3.872, 6.982, 16.057], [4.063, 3.387, 19.332], [0.567, 4.646, 20.911], [5.803, 9.913, 17.6], [0.569, 8.638, 19.341], [9.977, 4.983, 16.51], [0.698, 3.215, 16.936], [4.066, 4.647, 20.913], [5.818, 1.983, 19.82], [9.241, 2.48, 17.574], [4.227, 1.911, 15.743], [7.571, 9.9, 20.925], [5.772, 2.103, 17.704], [2.318, 1.982, 19.813], [7.579, 8.739, 17.188], [2.323, 8.608, 21.29], [9.318, 3.359, 21.285], [0.564, 3.388, 19.328], [9.979, 7.162, 15.704], [5.749, 5.965, 15.942], [0.513, 9.621, 17.51], [7.299, 2.017, 15.728], [7.568, 3.391, 19.334], [7.57, 0.868, 19.535], [9.321, 8.61, 21.298], [2.422, 0.525, 13.645], [4.414, 4.543, 15.436], [7.568, 4.648, 20.918], [7.332, 3.355, 17.269], [4.085, 8.745, 17.185], [9.443, 7.68, 17.634], [9.324, 0.551, 21.346], [7.587, 7.216, 13.523], [2.397, 2.286, 17.701], [5.784, 4.649, 17.571], [2.534, 10.092, 17.271], [1.8, 2.856, 15.238], [4.078, 8.641, 19.339], [0.486, 8.86, 15.761], [9.321, 7.236, 19.826], [2.186, 7.472, 17.685], [4.882, 8.554, 13.758], [7.823, 6.189, 11.88], [2.979, 4.038, 14.171], [0.566, 2.378, 13.768], [0.804, 5.766, 13.534]]}, "run_times": ["melt and quench of 2 cells with the learned potential PET-MAD, 64 runs (150 atoms): 2,123 to 4,184 s each on 4 vCPUs (AMD EPYC, Intel Xeon).", "r²SCAN relaxation, 127 runs (150 atoms): 63 to 584 s each on 16 vCPUs (AMD EPYC, Intel Xeon).", "HSE06 single point, 4 runs (150 atoms): 293 to 664 s each on 16 vCPUs (AMD EPYC)."]}